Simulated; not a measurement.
{"material": "amorphous SiO₂/largely crystalline HfO₂ with an oxide layer of 50% Al and 50% Ca", "family": "dipole layers between amorphous silica and largely crystalline hafnia", "design": {"dopant": "Ca", "codopant": "Al", "share": 50}, "added_cations_1e14_per_cm2": {"Al": 3.63, "Ca": 3.63}, "method": "Learned potentials made this structure. NEP89 quenched the two films, and PET-MAD relaxed them, and then, with every mass set to 25 u, melted the middle of the stack at 5000 K, held it at 3200 K for 4.5 ps, cooled it to 1400 K in 9 ps and then to 100 K, and relaxed it. r²SCAN at 500 eV (PAW, Γ point, dipole correction) then relaxed it for up to 12 steps, towards 0.12 eV/Å. Atoms tagged 0 stayed where the potentials put them, and those tagged 2 moved as one body. The undoped stacks' and crystalline oxides' values were calculated beforehand in the DFT code, with the same PAW files. A threshold shift is the vacuum step of a blank, which is the same stack with a layer of HfO₂, less this stack's.", "check_against_measurements": "This method missed its check: for six elements, differences between mean shifts were 0.32 V off, where 0.25 was allowed and predicting no change gives 0.44. That supports a large change's direction, and not its size. The other quantities are unchecked. Measured with Al alone, in other stacks: +40 mV for each 10¹⁴/cm² (Suarez-Segovia et al., IEEE Electron Device Letters), and +0.12 V for 0.56 nm of its oxide (Zheng et al., IEEE Transactions on Electron Devices, 2022). No measured shift was compared for Ca.", "limits": "There is no silicon channel, gate metal or fixed charge, and the layer was put at the interface by hand. The potentials have no explicit long-range electrostatics. PET-MAD's energies favour large dipoles more than r²SCAN's do, so it probably exaggerates differences between layers. The slab's free faces can set its gap. The melt's height is fixed by an assumed volume for each oxide, which the added thickness mostly repeats.", "note": "This is one small glass. Its step scatters from glass to glass by 0.6 to 1.2 V, depending on the layer, so only the mean of many is a prediction. A state's shares are as the DFT code divides it among the atoms, and another division would give other shares.", "zero_of_the_shifts": "The blank only adds HfO₂ to HfO₂, which should shift nothing, yet its vacuum step lies 0.26 ± 0.05 V from that of the stack with no layer, for an unknown cause. So the zero of these shifts is unsure by about that much, and those from the blank were mostly more negative than the measured ones.", "threshold_shift_of_all_cells_V": {"mean": -0.407, "standard_error": 0.08, "cells": 128, "mean_from_the_stack_with_no_layer": -0.143}, "r2SCAN": {"vacuum_step_hafnia_less_silica_eV": -0.799, "slab_gap_eV": 4.239, "highest_filled_state_shares": {"O": 0.95, "Si": 0.0, "Hf": 0.05, "Al": 0.0, "Ca": 0.0}, "lowest_empty_state_shares": {"O": 0.56, "Si": 0.03, "Hf": 0.34, "Al": 0.02, "Ca": 0.05}, "threshold_shift_V": -1.042, "largest_force_left_eV_per_angstrom": 0.09, "dopants": {"Al": {"effective_coordination_number": 4.07, "oxygen_bond_angstrom": 1.766, "share_of_its_oxygens_on_Si": 0.36, "share_of_its_oxygens_on_Hf": 0.5}, "Ca": {"effective_coordination_number": 5.12, "oxygen_bond_angstrom": 2.38, "share_of_its_oxygens_on_Si": 0.45, "share_of_its_oxygens_on_Hf": 0.65}}, "Si_O_Si_bridges": 42, "oxygens_on_one_Si": 12, "O_O_bonds": 0}, "structure_from_the_learned_potentials": {"cell_angstrom": [10.5, 10.5, 29.0], "elements": "O Si O Si O O Si Si O Si O Si O O O O Si O O O O Si Si O O O Si O O O O O Si O O O O Si O O O O Si O O Si Si Si O O O Si O O Si O O O O O O Si Si O O O O O Si Si Si Si O Hf O O Hf O O O Hf Hf O O O Hf O Hf O Hf O O Hf O O O O Hf O O O O O Hf Hf O O Hf Hf O O Hf Hf O Hf O O Hf O O O O O O O O Hf O Hf O Hf O O O O O O Hf O O O Hf Hf Hf O O Al O O Al Ca Al O Ca O Ca O O Ca O O Al", "tags": "001110000111110001010111100110010101011101101011111100110110000000000011112222222112121111212222121111112121222222222121111222211122121211112111111111111111111111", "positions_angstrom": [[10.264, 2.8, 5.57], [2.263, 7.018, 7.114], [3.744, 6.801, 15.695], [7.376, 10.484, 12.224], [3.205, 6.832, 11.323], [3.798, 2.827, 8.359], [10.419, 5.594, 7.609], [8.931, 3.667, 6.078], [3.517, 6.931, 6.111], [7.816, 5.228, 14.173], [4.836, 3.136, 10.901], [3.827, 3.661, 9.796], [8.406, 4.123, 11.306], [4.768, 8.212, 9.985], [2.628, 7.058, 8.694], [5.298, 7.05, 7.935], [6.586, 6.3, 8.527], [3.894, 0.134, 10.451], [7.691, 7.498, 8.592], [8.966, 6.686, 10.768], [1.378, 5.684, 6.931], [2.616, 0.205, 11.478], [2.125, 7.852, 11.946], [9.146, 2.169, 9.903], [1.065, 0.222, 10.941], [4.754, 1.205, 6.418], [3.985, 2.627, 6.754], [6.51, 10.108, 10.89], [2.728, 9.339, 12.386], [5.816, 10.239, 8.388], [1.142, 0.468, 6.2], [6.408, 5.366, 15.086], [9.658, 3.0, 8.64], [1.478, 7.069, 13.179], [2.437, 2.69, 6.206], [2.164, 4.178, 12.913], [10.167, 6.987, 8.386], [7.824, 5.619, 11.211], [4.149, 5.269, 9.517], [8.424, 9.438, 12.749], [7.506, 3.908, 5.292], [1.048, 8.182, 10.772], [5.239, 9.787, 9.914], [3.308, 9.922, 7.51], [0.122, 2.807, 11.969], [5.055, 7.336, 6.347], [0.481, 9.514, 10.024], [9.071, 7.591, 9.418], [6.657, 5.738, 10.078], [8.204, 1.584, 12.258], [9.418, 9.13, 9.809], [1.713, 3.081, 11.844], [1.452, 8.335, 6.606], [1.031, 9.946, 8.606], [3.792, 6.844, 9.8], [2.586, 1.652, 12.279], [5.306, 8.948, 6.124], [2.258, 3.469, 10.37], [7.41, 5.947, 12.753], [5.923, 6.235, 5.482], [10.247, 4.506, 8.792], [1.723, 9.815, 7.185], [6.281, 4.722, 6.053], [6.855, 5.044, 7.543], [4.933, 3.802, 6.125], [8.547, 2.899, 7.461], [9.44, 5.187, 6.388], [0.447, 2.175, 8.055], [0.943, 2.064, 6.485], [4.836, 10.209, 7.082], [1.897, 0.169, 16.104], [9.108, 2.684, 11.425], [5.507, 3.915, 17.256], [2.584, 8.006, 16.939], [0.553, 6.389, 23.645], [0.548, 8.831, 23.706], [9.302, 2.443, 23.283], [2.298, 6.438, 21.686], [4.048, 6.388, 23.643], [2.299, 1.191, 21.702], [2.298, 7.684, 23.275], [2.38, 5.565, 14.416], [1.2, 6.954, 18.068], [9.299, 9.163, 21.893], [1.167, 7.363, 15.632], [5.801, 2.443, 23.284], [3.688, 7.376, 18.675], [7.375, 8.281, 17.299], [9.175, 0.617, 17.719], [2.308, 6.022, 19.463], [5.796, 6.442, 21.685], [0.755, 2.135, 18.908], [0.552, 5.026, 22.168], [2.299, 3.909, 21.886], [7.55, 8.831, 23.708], [0.55, 3.588, 23.702], [6.401, 10.18, 17.421], [9.299, 7.687, 23.276], [7.754, 0.116, 20.096], [1.23, 4.709, 15.721], [10.184, 4.367, 17.542], [6.277, 8.224, 15.572], [3.985, 10.305, 20.008], [9.154, 4.942, 19.243], [4.05, 10.278, 22.184], [0.466, 10.382, 20.104], [9.302, 6.439, 21.689], [1.471, 3.237, 17.355], [7.551, 10.279, 22.186], [5.801, 3.914, 21.889], [7.551, 1.146, 23.661], [2.3, 2.441, 23.284], [0.55, 10.278, 22.185], [9.303, 3.909, 21.884], [7.553, 5.025, 22.165], [0.553, 1.144, 23.661], [4.048, 8.829, 23.704], [9.446, 1.244, 19.557], [4.051, 1.143, 23.659], [4.237, 5.109, 20.037], [6.556, 8.387, 19.284], [5.867, 1.922, 18.981], [5.921, 2.37, 15.019], [5.801, 9.167, 21.896], [7.553, 3.588, 23.699], [5.8, 1.195, 21.702], [5.799, 7.685, 23.275], [8.951, 8.765, 16.158], [10.3, 6.165, 16.557], [8.831, 6.576, 17.925], [4.049, 5.025, 22.167], [2.299, 9.164, 21.893], [7.272, 5.354, 19.946], [9.3, 1.19, 21.703], [3.184, 2.078, 18.413], [7.548, 6.391, 23.639], [3.992, 4.35, 14.647], [2.185, 0.63, 19.437], [0.524, 5.143, 20.048], [2.731, 4.552, 18.145], [4.049, 3.586, 23.7], [4.562, 3.385, 18.837], [5.932, 10.467, 19.381], [5.727, 6.624, 19.497], [8.038, 3.648, 14.037], [6.104, 6.587, 17.505], [7.445, 1.951, 14.076], [3.163, 9.733, 15.632], [0.492, 10.281, 15.387], [9.388, 10.484, 16.114], [5.44, 10.282, 15.289], [5.379, 3.926, 15.548], [2.006, 1.775, 16.07], [9.905, 8.285, 13.994], [9.029, 6.055, 14.889], [4.485, 2.773, 12.959], [8.583, 3.024, 19.138], [1.919, 10.008, 17.682], [7.38, 2.107, 17.246], [6.305, 0.616, 13.308], [8.294, 1.065, 15.291], [5.49, 6.717, 15.855]]}, "structure_after_r2SCAN": {"cell_angstrom": [10.5, 10.5, 29.0], "elements": "O Si O Si O O Si Si O Si O Si O O O O Si O O O O Si Si O O O Si O O O O O Si O O O O Si O O O O Si O O Si Si Si O O O Si O O Si O O O O O O Si Si O O O O O Si Si Si Si O Hf O O Hf O O O Hf Hf O O O Hf O Hf O Hf O O Hf O O O O Hf O O O O O Hf Hf O O Hf Hf O O Hf Hf O Hf O O Hf O O O O O O O O Hf O Hf O Hf O O O O O O Hf O O O Hf Hf Hf O O Al O O Al Ca Al O Ca O Ca O O Ca O O Al", "tags": "001110000111110001010111100110010101011101101011111100110110000000000011112222222112121111212222121111112121222222222121111222211122121211112111111111111111111111", "positions_angstrom": [[10.264, 2.8, 5.57], [2.263, 7.018, 7.114], [3.532, 6.884, 15.708], [7.297, 10.566, 12.241], [3.202, 6.861, 11.332], [3.798, 2.827, 8.359], [10.419, 5.594, 7.609], [8.931, 3.667, 6.078], [3.517, 6.931, 6.111], [7.649, 5.323, 14.17], [4.791, 3.146, 10.904], [3.796, 3.669, 9.791], [8.396, 4.169, 11.325], [4.757, 8.228, 9.976], [2.628, 7.058, 8.694], [5.298, 7.05, 7.935], [6.586, 6.3, 8.527], [3.861, 0.153, 10.415], [7.691, 7.498, 8.592], [8.94, 6.707, 10.775], [1.378, 5.684, 6.931], [2.598, 0.236, 11.457], [2.121, 7.887, 11.948], [9.114, 2.197, 9.905], [1.044, 0.242, 10.93], [4.754, 1.205, 6.418], [3.985, 2.627, 6.754], [6.464, 10.147, 10.9], [2.727, 9.376, 12.374], [5.816, 10.239, 8.388], [1.142, 0.468, 6.2], [6.242, 5.474, 15.082], [9.658, 3.0, 8.64], [1.449, 7.132, 13.18], [2.437, 2.69, 6.206], [2.058, 4.208, 12.906], [10.167, 6.987, 8.386], [7.785, 5.651, 11.216], [4.125, 5.275, 9.521], [8.344, 9.525, 12.774], [7.506, 3.908, 5.292], [1.052, 8.202, 10.766], [5.218, 9.807, 9.91], [3.308, 9.922, 7.51], [0.074, 2.793, 11.965], [5.055, 7.336, 6.347], [0.472, 9.524, 10.021], [9.069, 7.595, 9.417], [6.631, 5.745, 10.072], [8.121, 1.651, 12.261], [9.415, 9.134, 9.805], [1.657, 3.101, 11.831], [1.452, 8.335, 6.606], [1.031, 9.946, 8.606], [3.785, 6.854, 9.808], [2.549, 1.68, 12.265], [5.306, 8.948, 6.124], [2.221, 3.486, 10.359], [7.28, 6.0, 12.72], [5.923, 6.235, 5.482], [10.247, 4.506, 8.792], [1.723, 9.815, 7.185], [6.281, 4.722, 6.053], [6.855, 5.044, 7.543], [4.933, 3.802, 6.125], [8.547, 2.899, 7.461], [9.44, 5.187, 6.388], [0.447, 2.175, 8.055], [0.943, 2.064, 6.485], [4.836, 10.209, 7.082], [1.662, 0.269, 16.12], [9.058, 2.713, 11.426], [5.24, 4.009, 17.241], [2.343, 8.104, 16.93], [0.247, 6.511, 23.645], [0.242, 8.952, 23.707], [8.996, 2.564, 23.284], [1.992, 6.56, 21.686], [3.742, 6.509, 23.644], [1.993, 1.312, 21.702], [1.992, 7.806, 23.276], [2.223, 5.616, 14.433], [0.944, 7.072, 18.059], [8.993, 9.285, 21.893], [0.94, 7.461, 15.616], [5.495, 2.564, 23.284], [3.423, 7.486, 18.668], [7.144, 8.38, 17.32], [8.902, 0.666, 17.748], [2.021, 6.14, 19.464], [5.49, 6.564, 21.686], [0.459, 2.238, 18.914], [0.246, 5.147, 22.168], [1.993, 4.03, 21.887], [7.244, 8.952, 23.708], [0.244, 3.709, 23.703], [6.136, 10.285, 17.412], [8.993, 7.808, 23.277], [7.442, 0.242, 20.096], [1.035, 4.804, 15.734], [9.926, 4.476, 17.546], [6.059, 8.31, 15.584], [3.687, 10.421, 20.014], [8.866, 5.048, 19.242], [3.744, 10.399, 22.184], [0.175, 10.494, 20.11], [8.996, 6.56, 21.69], [1.196, 3.342, 17.376], [7.245, 10.4, 22.187], [5.495, 4.035, 21.889], [7.245, 1.267, 23.661], [1.994, 2.562, 23.285], [0.244, 10.399, 22.185], [8.997, 4.03, 21.885], [7.247, 5.146, 22.166], [0.247, 1.265, 23.661], [3.742, 8.951, 23.705], [9.155, 1.347, 19.569], [3.745, 1.265, 23.66], [3.949, 5.225, 20.039], [6.287, 8.492, 19.292], [5.554, 2.015, 18.958], [5.758, 2.468, 15.004], [5.495, 9.289, 21.897], [7.247, 3.709, 23.699], [5.494, 1.316, 21.702], [5.493, 7.807, 23.276], [8.722, 8.845, 16.171], [10.077, 6.266, 16.569], [8.577, 6.673, 17.918], [3.743, 5.146, 22.168], [1.993, 9.285, 21.894], [6.986, 5.465, 19.951], [8.994, 1.311, 21.704], [2.89, 2.209, 18.429], [7.242, 6.512, 23.639], [3.849, 4.455, 14.634], [1.892, 0.749, 19.447], [0.238, 5.266, 20.047], [2.456, 4.666, 18.156], [3.743, 3.708, 23.701], [4.286, 3.504, 18.826], [5.633, 10.562, 19.372], [5.447, 6.736, 19.504], [7.866, 3.741, 14.041], [5.868, 6.681, 17.52], [7.302, 2.043, 14.088], [2.941, 9.852, 15.646], [0.266, 10.345, 15.404], [9.165, 10.557, 16.143], [5.224, 10.349, 15.256], [5.225, 4.025, 15.536], [1.728, 1.874, 16.087], [9.818, 8.4, 14.033], [8.859, 6.154, 14.866], [4.392, 2.872, 12.966], [8.299, 3.128, 19.118], [1.664, 10.108, 17.69], [7.112, 2.162, 17.259], [6.203, 0.697, 13.301], [8.123, 1.172, 15.318], [5.279, 6.802, 15.866]]}, "run_times": ["melt and quench of 2 cells with the learned potential PET-MAD, 64 runs (162 atoms): 1,917 to 4,628 s each on 4 vCPUs (AMD EPYC, Intel Xeon).", "r²SCAN relaxation, 128 runs (162 atoms): 103 to 1,247 s each on 16 vCPUs (AMD EPYC, Intel Xeon).", "HSE06 single point, 4 runs (162 atoms): 404 to 486 s each on 16 vCPUs (AMD EPYC)."]}